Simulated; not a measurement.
{"formula": "Fr3WF7", "space_group": "P4/mbm", "property": "orbital make-up of the electronic states", "method": {"name": "r²SCAN+U (U = 3 eV on W), with Löwdin's projections of the states", "program": "our DFT code", "known_error": "In our tests on eleven compounds of Cr to Ni, VASP's U, which acts on other orbitals than our DFT code's, gave the d states 1 to 9 points more of the valence edge, in one made the lowest empty state another band's, and moved the d states' centre up by up to 0.4 eV and the anion's p down by up to 0.6 in the five where those were compared, while another choice of orbitals often changes a share by 10 to 60% of itself."}, "notes": ["Our DFT code projects the states on free atoms' orbitals, made orthogonal by Löwdin's method, and our own script averages over energy, so counts and shares are approximate.", "A shell's centre is the mean energy of the middle 80% of its filled states, over all its element's atoms, and its marks are the means around their 10% and 90% points. Its count includes its share of the bonds, so a formally empty shell has one too.", "What a shell has below the lowest energy that is counted, as in the 2s bands of N, O and F, is left out, so its count can be short.", "Energies are from the valence-band top, and states are counted down to −12 eV. A shell may have gaps between its marks, so its centre is a mean and needn't be a level. Weight in a distant band can pull a mark far out, and the centre too.", "The U lowers the filled states of the shell that it acts on and raises the empty ones, so these figures depend on its size.", "The shares of the highest filled and the lowest empty state are means over any states that are degenerate with them. Those within 0.3 eV can differ, since a flatter band nearby can outweigh that state.", "The rest of the states lies in shells that aren't named, such as most elements' outer s, or in no orbital, as between the atoms. Most metals' empty p shells aren't projected on, so their neighbours' counts and shares take in part of that weight.", "These states are calculated without spin–orbit coupling, which would split W 5d.", "The remaining notes are on the crystal's structure and ground state.", "Nearly all the compounds of Fr from which the hull is built are copies of like elements' compounds, so a missing competing phase is likelier than usual.", "The gap in r²SCAN+U may be too narrow, but a U on Mo or W can also open a gap in a crystal that is really a metal.", "The magnetic orders were compared without spin–orbit coupling, which is strong on W, and can change which is lowest.", "r²SCAN+U can choose the wrong magnetic order, or give one to a crystal that really has none."], "caution": "The crystal's structure or ground state is in some doubt; see the notes after the results.", "values": {"filled_shells": {"W 5d": {"electrons_per_atom": 3.3, "centre_eV": -3.97, "lower_mark_eV": -7.1, "upper_mark_eV": 0.0}, "F 2p": {"electrons_per_atom": 5.7, "centre_eV": -4.55, "lower_mark_eV": -6.7, "upper_mark_eV": -2.0}}, "shares_within_0.3_eV_of_the_valence_band_top_percent": {"W 5d": 63, "F 2p": 34, "the rest": 3}, "shares_within_0.3_eV_of_the_conduction_band_bottom_percent": {"W 5d": 77, "F 2p": 19, "the rest": 4}, "shares_of_the_highest_filled_state_percent": {"W 5d": 63, "F 2p": 35, "the rest": 3}, "shares_of_the_lowest_empty_state_percent": {"W 5d": 77, "F 2p": 18, "the rest": 5}, "other_spins_edge_below_the_valence_band_top_eV": 1.49, "other_spins_edge_above_the_conduction_band_bottom_eV": 0.96, "top_and_bottom_have_opposite_spins": false}, "structure": {"cell": {"a": 8.571, "c": 6.691}, "sites": [["Fr", "2a", 0, 0, 0], ["Fr", "4h", 0.1922, 0.6922, 0.5], ["W", "2d", 0, 0.5, 0], ["F", "2b", 0, 0, 0.5], ["F", "4g", 0.1616, 0.6616, 0], ["F", "8k", 0.3912, 0.8912, 0.2226]], "relaxed_in": "r²SCAN+U (U = 3 eV on W)", "starting_structure": "a guess, made by putting other elements into another crystal's structure, with its cell estimated from like compounds, by learned potentials and a fit to DFT's volumes"}, "ground_state": {"method": "r²SCAN+U", "program": "our DFT code", "energy_above_hull_meV_per_atom": 0, "magnetic_order": "ferromagnetic", "kind_of_order_is_decided_in_this_method": false}, "notes_on_the_results": {"notes": ["The remaining notes are on the crystal's structure and ground state.", "The magnetic order is undecided, since the lowest states are too close to rank with confidence.", "The electrons with a U may settle in several states, and this is the lowest that a search found in this cell."]}, "run_times": {"this_property": ["Our DFT code, r²SCAN+U single point with density of states (22 atoms, 36 k-points, 441-point k-mesh for the density of states, spin-polarised): 2.6 min on 16 vCPUs (Intel Xeon)."]}}